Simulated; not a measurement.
{"formula": "C8H12N2O6", "space_group": "P2_1/c", "property": "spin–orbit splittings at the band edges", "method": {"name": "r²SCAN with spin–orbit coupling", "program": "dft", "known_error": "In our tests on 11 semiconductors with no atom heavier than tellurium, r²SCAN's split-off energies were typically 5% under the measured ones (in Carrier and Wei, arXiv:cond-mat/0403409), while its gaps are usually too narrow, and its spin splittings have had only one test against measurement (Sakano et al., arXiv:1205.3005)."}, "notes": ["The bands, and so the gap, were made self-consistent with spin–orbit coupling, with no atom moved.", "The crystal has an inversion, which with time reversal keeps every level twofold, so no band's spins are split.", "Coordinates of k are in the reciprocal axes of the conventional cell.", "The remaining notes are on the crystal's structure and ground state.", "In a crystal of molecules, the gap in r²SCAN+rVV10 was typically 35 to 45% narrower than by G₀W₀ in our tests."], "values": {"r²SCAN_gap_without_the_coupling_eV": 3.05, "r²SCAN_gap_with_the_coupling_eV": 3.05, "valence_top_at": "Γ", "conduction_bottom_at": "zone-boundary point k = (0.5, 0, 0)", "valence_spin_splitting_meV": 0, "valence_spin_splitting_coefficient_α_eV_Å": 0, "conduction_spin_splitting_meV": 0, "conduction_spin_splitting_coefficient_α_eV_Å": 0}, "structure": {"cell": {"a": 5.313, "b": 10.809, "c": 8.303, "beta": 98.2}, "sites": [["C", "4e", 0.0684, 0.0502, 0.1455], ["C", "4e", 0.1458, 0.5953, 0.4561], ["C", "4e", 0.1454, 0.1016, 0.3126], ["C", "4e", 0.3126, 0.6959, 0.4092], ["H", "4e", 0.2242, 0.7136, 0.9185], ["H", "4e", 0.2383, 0.1618, 0.7443], ["H", "4e", 0.2799, 0.0561, 0.5345], ["H", "4e", 0.345, 0.6859, 0.283], ["H", "4e", 0.4944, 0.6953, 0.4887], ["H", "4e", 0.4934, 0.082, 0.7672], ["O", "4e", 0.1183, 0.2113, 0.3445], ["O", "4e", 0.2402, 0.0188, 0.4179], ["O", "4e", 0.3193, 0.088, 0.7072], ["N", "4e", 0.2086, 0.5428, 0.6017]], "relaxed_in": "r²SCAN+rVV10", "starting_structure": "a measured one from the Crystallography Open Database"}, "ground_state": {"method": "r²SCAN+rVV10", "program": "dft", "energy_above_hull_meV_per_atom": 162, "magnetic_order": "none"}, "notes_on_the_results": {"notes": ["Without the coupling, neither edge is a threefold level that lies clear of the other bands, so no split-off energy is given.", "The remaining notes are on the crystal's structure and ground state.", "Its volume ends 7% smaller than in the measured structure from which it began. The calculation leaves out thermal and zero-point expansion."]}, "run_times": {"this_property": ["r²SCAN single point, 2 runs (56 atoms): 8 s (24 k-points) and 13 s (84 k-points) on 16 vCPUs (Intel Xeon).", "r²SCAN single point with band energies, 2 runs (56 atoms, 24 k-points): 13 s (bands at 21 k-points) and 23 s (bands at 79 k-points) on 16 vCPUs (Intel Xeon).", "r²SCAN+SOC single point with band energies (56 atoms, 24 k-points, with a search for the band edges over many further k-points): 36 s on 16 vCPUs (Intel Xeon).", "Together these used 25 vCPU-minutes."]}}